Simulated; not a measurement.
{"formula": "Ba3GeTe4", "space_group": "Pmn2_1", "property": "refractive index and optical absorption", "method": {"name": "r²SCAN+rVV10 by independent particles, moved to HSE06's gap, without excitons, local fields, phonons or spin–orbit coupling", "program": "dft", "known_error": "In our tests on 54 crystals with direct gaps over 1.2 eV, it missed the refractive index measured below the gap by 3% on average, while Abbe numbers were about a quarter too high, and absorption near the edge was often only half the measured."}, "notes": ["If p, d or f levels of Te form a band edge, spin–orbit coupling mixes them, which can shrink the spread between polarisations.", "The onsets share the error of HSE06's gap. In our tests on 150 semiconductors to which it gave 1 to 4 eV, HSE06 missed the measured gap by 0.3 eV on average, and was up to about 1 eV too narrow in ionic ones.", "Coordinates of k are in the reciprocal axes of the conventional cell.", "The remaining notes are on the crystal's structure and ground state.", "The gap in r²SCAN+rVV10 is typically 20 to 30% too narrow, by our tests.", "With spin–orbit coupling a gap in r²SCAN+rVV10 is usually too narrow, so it needn't be nearer the real one than the gap without."], "caution": "Some of these results are doubtful; see the notes after them.", "values": {"refractive_index_at_long_wavelengths": 2.56, "electronic_permittivity": 6.53, "refractive_index_at_589_nm": 2.89, "refractive_index_at_589_nm_by_polarisation": {"along a": 3.04, "along b": 2.81, "along c": 2.81}, "birefringence_at_long_wavelengths": 0.145, "birefringence_at_589_nm": 0.235, "abbe_number": null, "onset_of_direct_absorption_at_1_per_μm_eV": 2.5, "onset_above_band_gap_eV": 0.24, "onset_of_direct_absorption_at_10_per_μm_eV": 2.91, "direct_absorption_at_589_nm_per_μm": 0, "efficiency_of_an_ideal_solar_cell_0.5_μm_thick_by_direct_absorption_percent": 11.0}, "structure": {"cell": {"a": 13.615, "b": 6.938, "c": 6.938}, "sites": [["Ba", "2a", 0, 0.2459, 0], ["Ba", "4b", 0.25, 0.2478, 0.4992], ["Ge", "2a", 0, 0.7897, 0.4559], ["Te", "2a", 0, 0.1851, 0.4959], ["Te", "2a", 0, 0.7506, 0.0604], ["Te", "4b", 0.2376, 0.7482, 0.4983]], "relaxed_in": "r²SCAN+rVV10", "starting_structure": "a calculated one from the Alexandria database"}, "ground_state": {"method": "r²SCAN+rVV10", "program": "dft", "energy_above_hull_meV_per_atom": 91, "magnetic_order": "none"}, "notes_on_the_results": {"notes": ["Every transition is moved up by 0.36 eV, which makes the least direct gap 2.49 eV, as in HSE06. The band gap in HSE06 is 2.26 eV, and without phonons nothing is absorbed between the two.", "The transition across r²SCAN+rVV10's least direct gap, at the zone-boundary point k = (0.5, 0.5, 0.5), is allowed: its Kane energy 2|p|²/m is 1.16 eV, as a mean over polarisations (0.15 along a, 1.7 along b and 1.6 along c). Several states lie at each end, and the Kane energy is summed over those at one end.", "Some polarisation reaches 1 per μm at 2.49 eV, and at 2.71 eV all of them do, a spread of 0.22 eV. By axis, it is first reached at 2.71 eV along a, 2.49 eV along b and 2.49 eV along c.", "Up to 9 eV, the mean ε₂, smoothed by 0.1 eV, has peaks of 10 at 3.7 eV and 7.8 at 5.3 eV.", "The mean index rises by 0.4821 from 656 to 486 nm, for an Abbe number of 3.9, which doesn't count, since the crystal absorbs at or near those wavelengths.", "Sunlight (AM1.5G) offers 9.7 mA/cm² above the band gap of 2.26 eV, of which a film 500 nm thick on a mirror, with no reflection at its front, absorbs 6.2 by direct transitions. With only the radiative loss of a perfect absorber with that gap, a film's efficiency would be 11.0%.", "Spin–orbit coupling, which is left out, narrows the least direct gap by 0.23 eV, and may move the onsets by as much."]}, "run_times": {"this_property": ["HSE06 single point with band energies (16 atoms, 18 k-points, bands at 7 k-points): 33 s on 32 vCPUs (AMD EPYC).", "r²SCAN+rVV10 single point with independent-particle optics (16 atoms, 24 k-points, 247 bands, k·p interpolation between the k-points): 3.4 min on 4 vCPUs (AMD EPYC).", "r²SCAN+rVV10 single point with independent-particle optics (16 atoms, 24 k-points, 1 k-point for the optics, 66 empty bands): 1.9 min on 4 vCPUs (AMD EPYC).", "Together these used 39 vCPU-minutes."]}}